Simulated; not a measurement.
{"formula": "CsNaF3", "space_group": "C2/m", "property": "refractive index and optical absorption", "method": {"name": "r²SCAN by independent particles, moved to HSE06's gap, without excitons, local fields, phonons or spin–orbit coupling", "program": "dft", "known_error": "In our tests on 54 crystals with direct gaps over 1.2 eV, it missed the refractive index measured below the gap by 3% on average, while Abbe numbers were about a quarter too high, and absorption near the edge was often only half the measured."}, "notes": ["The onsets share the error of HSE06's gap. In our tests on 150 semiconductors to which it gave 1 to 4 eV, HSE06 missed the measured gap by 0.3 eV on average, and was up to about 1 eV too narrow in ionic ones.", "Coordinates of k are in the reciprocal axes of the conventional cell.", "The remaining notes are on the crystal's structure and ground state.", "DFT overbinds the F₃⁻ ion. In our test of the free ion, F⁻ and F₂ bind by 1.03 eV in CCSD(T), but by 1.76 in r²SCAN and 1.24 in HSE06. So a crystal that holds it can seem more stable than it is, by about that difference for each ion. In our tests on three salts of Br₃⁻ and I₃⁻, which are measured from the solid halogens, r²SCAN and HSE06 differed by under 0.1 eV, against 0.6 to 0.7 for those of F₃⁻."], "caution": "Some of these results are doubtful; see the notes after them.", "structure": {"cell": {"a": 12.49, "b": 4.569, "c": 7.278, "beta": 110.96}, "sites": [["Cs", "4i", 0.4078, 0, 0.223], ["Na", "4i", 0.1549, 0, 0.4124], ["F", "2a", 0, 0, 0], ["F", "2c", 0, 0, 0.5], ["F", "4i", 0.1478, 0, 0.0857], ["F", "4i", 0.3422, 0, 0.577]], "relaxed_in": "r²SCAN", "starting_structure": "a calculated one from the Alexandria database"}, "values": {"refractive_index_at_long_wavelengths": 1.61, "electronic_permittivity": 2.61, "refractive_index_at_589_nm": 1.73, "refractive_index_at_589_nm_by_polarisation": {"along b": 1.41, "along c": 1.42, "perpendicular to the bc plane": 2.23}, "birefringence_at_long_wavelengths": 0.569, "birefringence_at_589_nm": 0.821, "abbe_number": null, "onset_of_direct_absorption_at_1_per_μm_eV": 2.64, "onset_above_band_gap_eV": 0.05, "onset_of_direct_absorption_at_10_per_μm_eV": 2.66, "direct_absorption_at_589_nm_per_μm": 0, "efficiency_of_an_ideal_solar_cell_0.5_μm_thick_by_direct_absorption_percent": 9.3}, "ground_state": {"method": "r²SCAN", "program": "dft", "energy_above_hull_meV_per_atom": 74, "magnetic_order": "none"}, "notes_on_the_results": {"notes": ["Every transition is moved up by 1.53 eV, which makes the least direct gap 2.64 eV, as in HSE06. The band gap in HSE06 is 2.59 eV, and without phonons nothing is absorbed between the two.", "The transition across r²SCAN's least direct gap, at the zone-boundary point k = (0, 0, 0.5), is forbidden or nearly so: its Kane energy 2|p|²/m is under 0.01 eV. The first transition at that point whose mean Kane energy is 1 eV or more lies 2.29 eV higher. But absorption is strong just above that gap, so the transition across the least direct gap doesn't describe the edge.", "Some polarisation reaches 1 per μm at 2.64 eV, and at 2.87 eV all of them do, a spread of 0.23 eV. The first polarisation lies perpendicular to the bc plane and the last along b, 90° apart.", "Up to 10 eV, the mean ε₂, smoothed by 0.1 eV, has peaks of 2.0 at 2.8 eV, 13 at 4.9 eV and 0.69 at 9.7 eV.", "The mean index rises by 0.2882 from 656 to 486 nm, for an Abbe number of 2.5, which doesn't count, since the crystal absorbs at or near those wavelengths.", "Sunlight (AM1.5G) offers 5.1 mA/cm² above the band gap of 2.59 eV, of which a film 500 nm thick on a mirror, with no reflection at its front, absorbs 4.4. With only the radiative loss of a perfect absorber with that gap, a film's efficiency would be 9.3%. That is as uncertain as the absorption near the edge.", "The shift exceeds the gap that it corrects, so the strength of the absorption near the edge is uncertain.", "The remaining notes are on the crystal's structure and ground state.", "Learned potentials relaxed some other structures of this formula and put them higher, and DFT didn't calculate them, so one may still be lower.", "At its size, the gap in r²SCAN is typically 20 to 40% too narrow, by our tests, and can be under half the real one."]}, "run_times": {"this_property": ["HSE06 single point with band energies (10 atoms, 100 k-points, bands at 8 k-points): 28 s on 16 vCPUs (Intel Xeon).", "r²SCAN single point with independent-particle optics (10 atoms, 100 k-points, 78 bands, k·p interpolation between the k-points): 35 s on 4 vCPUs (Intel Xeon).", "r²SCAN single point with independent-particle optics (10 atoms, 100 k-points, 1 k-point for the optics, 15 empty bands): 18 s on 4 vCPUs (Intel Xeon).", "Together these used 11 vCPU-minutes."]}}